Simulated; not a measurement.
{"step": "CH3C(CH2)N* → CH3C(CH)N* + H*", "face": "Mo(110)", "about": "Part of a network of reactions for the thermal atomic layer deposition of Mo on itself. The slab was cut from the crystal at rev-vdW-DF2's lattice (a = 3.149 Å), and is 6.7 Å thick, with its lowest 50% of atoms held. In rev-vdW-DF2's tests of this slab with Cl, CO and an adatom, a finer k-mesh than the energies' moved an energy of adsorption by up to 0.03 eV (1.5%), a wider cell (where the site was the same) by 0.02 eV (0.8%), and more held layers by 0.02 eV (0.9%), where the percentages are of those energies' mean size. ", "method": "Plane-wave PAW DFT in our DFT code. rev-vdW-DF2 made the structures and vibrations, from starts that learned potentials proposed, and r²SCAN+rVV10, optB88-vdW and RPBE are single points on those structures. optB88-vdW is close kin to rev-vdW-DF2, so their agreement shows little, and RPBE has no dispersion, so it binds large fragments too weakly. A star marks what is adsorbed. Each fragment is alone in its cell on a clean face, where a film that grows is crowded and rough. Energies are electronic, with no zero-point energy unless they say so. The slab is Mo64, with its lowest 32 atoms held, in a cell of 1.12 nm² by 25 Å, with a dipole correction. Its k-mesh is 2×2 shifted for structures and 3×3 for energies, which are extrapolated from a Gaussian smearing of 0.2 eV. Each energy had a search for lower electronic states. rev-vdW-DF2's also tested for a magnet, and the other methods have spin only where it found one. Wavenumbers are with the slab held still, so by the reduced mass the stretch of a bond to one of its atoms is too low, by up to about half where that atom is much the lighter. Reactants and products are each at their lowest found, and apart, from runs that aren't among those timed here. Atoms count as bonded within 1.22 times the sum of their covalent radii plus 0.1 Å, and hollows of different stacking aren't told apart.", "search": "The learned potential PET-MAD began 18 scans and 40 guesses with the bonds half made, and refined the lowest, which it also tried at 24 other places. DFT tried 3 of the lowest paths, and a lower one may exist. Moves between sites and conformers are taken to be faster than the step. One calculator jumped between all these structures, which is the likely cause of any warning on its trajectory's energy.", "known_errors": ["Against 15 barriers of small molecules on Ru, Rh, Ir and NiAl, derived from measurements (three are those of functionals that match molecular beams, one of them RPBE), the mean absolute error was 0.41 eV (46% of the mean size) in rev-vdW-DF2, 0.50 (55%) in r²SCAN+rVV10, 0.35 (39%) in optB88-vdW and 0.16 (18%) in RPBE. On average rev-vdW-DF2 put the 7 from the gas 0.56 eV (77%) too low, the 5 splittings on the surface 0.29 eV (31%) too low and the 3 recombinations 0.28 eV (22%) too high. In rev-vdW-DF2, 29 differences between them of over 0.2 eV (0.87 on average) were 58% off, and 86% had the right sign. So rev-vdW-DF2 missed our pass mark (0.2 eV and 25%, with differences under 50% off and 85% right in sign). RPBE met it. Trends between faces are barely tested. No measured case had a halogen, a precursor or a large ligand, or was on Mo or a silicide.", "A random 162 steps were searched again on PET-MAD alone, about three times as hard and from another seed. In rev-vdW-DF2 its top was over 0.1 eV lower (about 14% of a typical barrier) in 24, and that much higher in 11. Only 10 of the lower ones were converged saddles that lead to the products, and those were at most 0.5 eV lower.", "As a test of the program alone, VASP made r²SCAN+rVV10 single points on the same structures for 1099 steps of smaller fragments without spin. Its barriers differed from our DFT code's by a mean 0.004 eV (0.6% of their mean size), and by at most 0.03."], "outcome": "The top is a saddle that was converged on DFT's forces, with a negative curvature along its mode. DFT relaxations from its two sides gave the structures before and after it. Those could stop at 0.05 eV/Å, so either may be a shelf and no true minimum.", "top_above_the_reactants_eV": {"rev-vdW-DF2": 0.45, "r²SCAN+rVV10": 0.46, "optB88-vdW": 0.48, "RPBE": 0.47, "range": "0.03 eV, 6% of their mean size (0.03 eV without RPBE)"}, "reaction_energy_eV": {"rev-vdW-DF2": -0.41, "r²SCAN+rVV10": -0.47, "optB88-vdW": -0.41, "RPBE": -0.39, "range": "0.08 eV, 19% of their mean size (0.06 eV without RPBE)", "signs": "agree"}, "rates": {"about": "By transition-state theory, at kT/h over the highest in free energy of the top and the two sides, with no tunnelling, diffusion or count of equivalent paths. Where two fragments meet, a constant is per site, and is to be multiplied by both coverages. The adsorbate's atoms vibrate harmonically on a rigid slab, with imaginary modes and those under 50 cm⁻¹ raised to that, which understates the entropy of what is loosely bound.", "°C": [200, 300, 400], "forward": {"rev-vdW-DF2_zero_point_change_to_the_top_eV": -0.13, "rev-vdW-DF2_prefactor_over_the_top_at_300_°C_per_s": "9.2e+12", "log10_rate_constant_per_s": {"rev-vdW-DF2": [9.5, 10.2, 10.6], "r²SCAN+rVV10": [9.3, 10.0, 10.5], "optB88-vdW": [9.1, 9.8, 10.4], "RPBE": [9.3, 10.0, 10.5], "range": [0.4, 0.4, 0.2], "range_without_RPBE": [0.4, 0.4, 0.2]}}, "backward": {"rev-vdW-DF2_zero_point_change_to_the_top_eV": -0.02, "rev-vdW-DF2_prefactor_over_the_top_at_300_°C_per_s": "7.1e+12", "log10_rate_constant_per_s": {"rev-vdW-DF2": [3.9, 5.5, 6.6], "r²SCAN+rVV10": [3.1, 4.8, 6.1], "optB88-vdW": [3.5, 5.2, 6.3], "RPBE": [3.8, 5.4, 6.6], "range": [0.8, 0.7, 0.5], "range_without_RPBE": [0.8, 0.7, 0.5]}}}, "in_rev-vdW-DF2": {"apart": {"CH3C(CH2)N*": "C to 2 Mo; H to 1 Mo; C to 1 Mo; N to 3 Mo", "CH3C(CH)N*": "C to 2 Mo; C to 1 Mo; N to 3 Mo", "H*": "H to 3 Mo"}, "along_the_path": {"before": {"eV_against_the_top_on_the_structures_mesh": -0.45, "parting_C1–H2_Å": 1.15, "bonded": "C to 2 Mo; H to 1 Mo; C to 1 Mo; N to 3 Mo"}, "top": {"eV_against_the_top_on_the_structures_mesh": 0.0, "parting_C1–H2_Å": 1.56, "bonded": "C to 2 Mo; H to 1 Mo; C to 1 Mo; N to 3 Mo"}, "after": {"eV_against_the_top_on_the_structures_mesh": -0.83, "parting_C1–H2_Å": 2.79, "bonded": "C to 2 Mo; H to 3 Mo; C to 1 Mo; N to 3 Mo"}}, "at_the_top": {"bonds_to_the_slab_Å": {"C1–Mo(s)": [2.21, 2.32], "H2–Mo(s)": [1.81], "C4–Mo(s)": [2.25], "N9–Mo(s)": [2.06, 2.07, 2.2]}, "own_bonds_Å": {"C1–H3": 1.1, "C1–C4": 1.43, "C4–C5": 1.5, "C5–H6": 1.1, "C5–H7": 1.1, "C5–H8": 1.1, "C4–N9": 1.39}, "bader_charge_e": -1.41, "bader_charges_e": {"C1": -0.43, "H2": -0.15, "H3": 0.04, "C4": 0.28, "C5": 0.04, "H6": 0.02, "H7": 0.02, "H8": 0.02, "N9": -1.25}, "work_function_eV": {"clean": 4.84, "with_it": 4.37}, "d_band_centre_of_the_bonded_atoms_when_clean_eV": -0.21, "largest_move_of_a_slab_atom_Å": 0.16, "wavenumbers_cm-1": "1045i 122 157 168 231 300 359 392 512 547 614 698 819 895 969 1001 1048 1241 1320 1351 1420 1426 1586 2921 2991 3006 3032", "structure_Å": "C1 0.00 0.00 1.87; H2 -1.07 -1.11 1.61; H3 -0.21 0.82 2.57; C4 1.07 -0.88 2.19; C5 1.98 -0.78 3.38; H6 2.08 0.26 3.71; H7 2.97 -1.18 3.15; H8 1.56 -1.37 4.21; N9 1.14 -1.97 1.33; Mo(s) -1.34 -0.14 0.11; Mo(s) 1.47 -0.19 0.08; Mo(s) -0.32 -2.72 0.07; Mo(s) 2.50 -2.85 0.06"}}, "run_times": ["a search for a fragment's poses with the learned potential PET-MAD (73 atoms): 114 s on 16 vCPUs (AMD EPYC).", "a search for a step's saddles with the learned potential PET-MAD (73 atoms): 465 s on 16 vCPUs (AMD EPYC).", "rev-vdW-DF2 search for a saddle and its ends in our DFT code, with the learned potential PET-MAD choosing the steps (73 atoms): 554 s on 16 vCPUs (AMD EPYC).", "rev-vdW-DF2 relaxation of a slab in our DFT code (64 atoms): 29 s on 16 vCPUs (AMD EPYC).", "rev-vdW-DF2 single point on a slab in our DFT code, with a search for lower electronic states, 3 runs (64 to 73 atoms): 20 to 281 s each on 16 vCPUs (AMD EPYC).", "r²SCAN+rVV10 single point on a slab in our DFT code, with a search for lower electronic states, 2 runs (64 to 73 atoms): 121 to 166 s each on 16 vCPUs (AMD EPYC).", "optB88-vdW single point on a slab in our DFT code, with a search for lower electronic states, 2 runs (64 to 73 atoms): 41 to 49 s each on 16 vCPUs (AMD EPYC).", "RPBE single point on a slab in our DFT code, with a search for lower electronic states, 2 runs (64 to 73 atoms): 39 to 45 s each on 16 vCPUs (AMD EPYC).", "rev-vdW-DF2 force constants of an adsorbate by finite differences in our DFT code, 2 runs (73 atoms): 383 to 430 s each on 16 vCPUs (AMD EPYC)."]}